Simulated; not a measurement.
{"formula": "Sr4TaVO8", "space_group": "Cmmm", "property": "effective masses", "method": {"name": "r²SCAN+U without spin–orbit coupling or phonons, as the bare bands' conductivity masses, averaged over each edge's carriers at 300 K", "program": "The DFT code and BoltzTraP2 26.3.1"}, "notes": ["A carrier's mass is the harmonic mean over directions.", "The distance to the next band is the least at one k-point, among the states within 0.1 eV of the edge.", "The masses are averaged over magnetic domains.", "The moments are held in their order, which a real crystal may have lost at 300 K. Another order, even of nearly the same energy, can halve or double a heavy mass.", "These masses can depend strongly on the U, and with the same U two codes differed by a quarter in one of our tests. Real carriers in such a crystal may hop as small polarons, which are left out.", "The remaining notes are on the crystal's structure and ground state.", "In our tests on oxides, the gap in r²SCAN with a U missed measured ones by 0.5 eV on average, and was about as often too wide as too narrow.", "r²SCAN+U can choose the wrong magnetic order, or give one to a crystal that really has none."], "caution": "Some of these results are doubtful; see the notes after them.", "structure": {"cell": {"a": 5.613, "b": 12.602, "c": 5.574}, "sites": [["Sr", "4i", 0, 0.3561, 0], ["Sr", "4j", 0, 0.1475, 0.5], ["Ta", "2a", 0, 0, 0], ["V", "2c", 0.5, 0, 0.5], ["O", "4i", 0, 0.1603, 0], ["O", "4j", 0, 0.34, 0.5], ["O", "8o", 0.2475, 0, 0.2474]], "relaxed_in": "r²SCAN+U (U = 1 eV on V)", "starting_structure": "a guess, made by putting other elements into another crystal's structure, and relaxing or resizing it with learned potentials"}, "values": {"electron_mass_mₑ": 3.0, "electron_masses_by_direction_mₑ": {"along b": 2.1, "along a": 2.6, "along c": 6.5}, "electron_density_of_states_mass_mₑ": 3.3, "effective_density_of_conduction_states_at_300_K_per_cm3": 1.5e+20, "distance_to_the_next_conduction_band_of_its_spin_eV": 0.85, "hole_mass_mₑ": 19, "hole_masses_by_direction_mₑ": {"along b": 12, "along c": 24, "along a": 37}, "hole_density_of_states_mass_mₑ": 14, "effective_density_of_valence_states_at_300_K_per_cm3": 1.4e+21, "distance_to_the_next_valence_band_of_its_spin_eV": 0.14}, "ground_state": {"method": "r²SCAN+U", "program": "dft", "energy_above_hull_meV_per_atom": 0, "magnetic_order": "antiferromagnetic"}, "notes_on_the_results": {"notes": ["The gap of these bands, 1.27 eV, is well under HSE06's, 2.67, but HSE06 can overstate the gaps of such compounds, so either may be the nearer.", "The magnetic cell is twice as large as the crystal's primitive cell. That folds the bands, so the next band can be the same one, brought from another wavevector."], "on_the_method": {"known_error": "We have no test on magnets or on bands as narrow as its holes', whose masses depend strongly on the functional and the U, and whose real carriers often hop as small polarons."}}, "run_times": {"this_property": ["r²SCAN+U single point with band energies, 5 runs (28 atoms, 120 k-points, spin-polarised): from 38 s (bands at 1 k-point) to 3.4 min (bands at 320 k-points) on 16 vCPUs (AMD EPYC), summing to 11 min.", "BoltzTraP2, band interpolation and Boltzmann transport (28 atoms, 6 bands, 268 irreducible k-points): 4 s on 4 vCPUs (AMD EPYC).", "Together these used 2.9 vCPU-hours."]}}